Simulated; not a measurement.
{"formula": "C6H16Cl2N2O3", "space_group": "P2_1", "property": "electronic permittivity and Born charges", "method": {"name": "HSE06 perturbation theory, with the ions held, on the structure from r²SCAN+rVV10", "program": "dft", "known_error": "In our tests of HSE06 on 19 crystals without moments, the electronic permittivity was typically 2% from the measured one, and at worst 35% too low, but no tested crystal was molecular or hydrogen-bonded."}, "notes": ["The indices and the reflectance, at normal incidence, hold well below the gap and above the vibrations, and the polarisability is by Clausius and Mossotti's relation. A single permittivity is a mean over directions, and the single index and the reflectance follow from the mean electronic permittivity. The principal indices are listed lowest first, and the birefringence is their spread.", "Tensors have x along a and y in the plane of a and b, and a Born tensor is that of the atom at its site's listed position, with a row for each direction of the field. An element's sites are numbered in the structure's order.", "The structure's stability wasn't tested in HSE06.", "The remaining notes are on the crystal's structure and ground state.", "In a crystal of molecules, the gap in r²SCAN+rVV10 was typically 35 to 45% narrower than by G₀W₀ in our tests."], "values": {"electronic_permittivity": 2.56, "refractive_index": 1.6, "principal_refractive_indices": [1.578, 1.592, 1.631], "birefringence": 0.053, "reflectance_below_the_gap": 0.053, "electronic_polarisability_Å3_per_formula_unit": 20.1, "electronic_permittivity_tensor": [[2.66, 0, 0.01], [0, 2.49, 0], [0.01, 0, 2.53]], "born_charges_e": [{"site": "C1", "mean": 0.56, "tensor": [[1.03, 0.21, 0.25], [0.31, 0.33, 0.05], [0.15, 0.04, 0.32]]}, {"site": "C2", "mean": 0.22, "tensor": [[0.25, 0.07, 0.22], [0.09, 0.13, 0.18], [0.15, 0.16, 0.28]]}, {"site": "C3", "mean": 0.44, "tensor": [[0.7, -0.34, -0.34], [-0.21, 0.34, 0.02], [-0.21, 0.24, 0.28]]}, {"site": "C4", "mean": 0.28, "tensor": [[0.1, -0.11, 0], [-0.01, 0.28, -0.13], [0.08, -0.23, 0.47]]}, {"site": "C5", "mean": 0.57, "tensor": [[0.34, -0.17, 0.19], [-0.14, 0.5, -0.36], [0.26, -0.36, 0.88]]}, {"site": "C6", "mean": 0.34, "tensor": [[0.1, -0.02, 0.16], [-0.06, 0.36, -0.19], [-0.01, -0.33, 0.54]]}, {"site": "H1", "mean": 0.61, "tensor": [[0.77, -0.4, -0.4], [-0.28, 0.47, 0.26], [-0.38, 0.31, 0.61]]}, {"site": "H2", "mean": 0.07, "tensor": [[0.06, -0.03, -0.05], [-0.04, 0.05, 0.04], [-0.07, 0, 0.09]]}, {"site": "H3", "mean": 0.09, "tensor": [[0.03, 0.01, 0.02], [0, 0.13, 0.03], [0.1, 0.05, 0.1]]}, {"site": "H4", "mean": 0.05, "tensor": [[0, 0.05, 0.07], [0.01, 0.06, -0.05], [0.02, -0.02, 0.09]]}, {"site": "H5", "mean": 0.06, "tensor": [[0.08, 0.02, 0.01], [-0.06, 0.03, 0.07], [0.03, 0.03, 0.06]]}, {"site": "H6", "mean": 0.65, "tensor": [[1.21, -0.22, 0.36], [-0.35, 0.33, -0.06], [0.46, -0.04, 0.4]]}, {"site": "H7", "mean": 0.6, "tensor": [[0.75, 0.58, 0.1], [0.48, 0.69, 0.1], [0.16, 0.16, 0.37]]}, {"site": "H8", "mean": 0.57, "tensor": [[0.36, -0.41, -0.17], [-0.42, 1.04, 0.31], [-0.11, 0.16, 0.31]]}, {"site": "H9", "mean": 0.02, "tensor": [[-0.02, -0.04, -0.04], [-0.03, 0.02, 0.08], [0.03, 0.1, 0.06]]}, {"site": "H10", "mean": 0.59, "tensor": [[1.29, 0, -0.35], [0.05, 0.17, -0.08], [-0.35, -0.05, 0.31]]}, {"site": "H11", "mean": 0.09, "tensor": [[0.12, -0.02, 0.03], [0.02, 0.08, 0], [0.03, 0.01, 0.07]]}, {"site": "H12", "mean": 0.57, "tensor": [[1.09, 0.43, -0.09], [0.42, 0.43, -0.07], [-0.06, -0.06, 0.18]]}, {"site": "H13", "mean": 0.07, "tensor": [[0.04, 0.04, 0.01], [0.07, 0.14, -0.05], [0, -0.02, 0.02]]}, {"site": "H14", "mean": 0.56, "tensor": [[0.28, 0.08, -0.3], [0.05, 0.34, -0.29], [-0.26, -0.4, 1.07]]}, {"site": "H15", "mean": 0.55, "tensor": [[0.59, 0.4, -0.08], [0.45, 0.67, -0.08], [-0.18, -0.14, 0.37]]}, {"site": "H16", "mean": -0.02, "tensor": [[0.08, 0.02, -0.07], [0.02, 0.01, -0.03], [-0.07, -0.15, -0.14]]}, {"site": "O1", "mean": -1.07, "tensor": [[-1.44, 0.05, 0.37], [0.01, -0.81, 0.06], [0.43, -0.05, -0.97]]}, {"site": "O2", "mean": -1.16, "tensor": [[-1.56, -0.05, -0.12], [0.23, -1.17, -0.15], [-0.3, -0.14, -0.77]]}, {"site": "O3", "mean": -1.24, "tensor": [[-1.35, 0.13, -0.36], [0.21, -1.05, 0.46], [-0.4, 0.45, -1.32]]}, {"site": "N1", "mean": -0.78, "tensor": [[-0.96, -0.04, 0.16], [0.02, -0.79, -0.07], [0.1, -0.04, -0.6]]}, {"site": "N2", "mean": -0.82, "tensor": [[-0.85, -0.07, 0.19], [-0.02, -0.7, 0.05], [0.18, 0.03, -0.93]]}, {"site": "Cl1", "mean": -1.23, "tensor": [[-1.63, -0.13, 0.04], [-0.22, -1.01, -0.05], [-0.01, -0.04, -1.04]]}, {"site": "Cl2", "mean": -1.23, "tensor": [[-1.48, -0.24, 0.18], [-0.14, -1.08, 0.05], [0.25, 0.08, -1.12]]}]}, "structure": {"cell": {"a": 7.553, "b": 9.053, "c": 7.795, "beta": 112.93}, "sites": [["C", "2a", 0.0434, 0, 0.4243], ["C", "2a", 0.0734, 0.1379, 0.3237], ["C", "2a", 0.1534, 0.0363, 0.6315], ["C", "2a", 0.3296, 0.1164, 0.6291], ["C", "2a", 0.3989, 0.7983, 0.2063], ["C", "2a", 0.4429, 0.2009, 0.8069], ["H", "2a", 0.0184, 0.5821, 0.2423], ["H", "2a", 0.0516, 0.7102, 0.7193], ["H", "2a", 0.1059, 0.1132, 0.2027], ["H", "2a", 0.1042, 0.9015, 0.3876], ["H", "2a", 0.1915, 0.9364, 0.7163], ["H", "2a", 0.1699, 0.8885, 0.0088], ["H", "2a", 0.2152, 0.5568, 0.5949], ["H", "2a", 0.1972, 0.3152, 0.5089], ["H", "2a", 0.2969, 0.7321, 0.242], ["H", "2a", 0.3419, 0.2437, 0.4084], ["H", "2a", 0.343, 0.2674, 0.8452], ["H", "2a", 0.3532, 0.5372, 0.0531], ["H", "2a", 0.4226, 0.039, 0.5953], ["H", "2a", 0.4221, 0.6467, 0.9128], ["H", "2a", 0.4341, 0.0134, 0.9676], ["H", "2a", 0.4624, 0.8812, 0.3159], ["O", "2a", 0.0476, 0.1375, 0.6916], ["O", "2a", 0.1526, 0.4683, 0.6194], ["O", "2a", 0.3052, 0.8679, 0.0304], ["N", "2a", 0.2415, 0.218, 0.4652], ["N", "2a", 0.4689, 0.5918, 0.0399], ["Cl", "2a", 0.1204, 0.4382, 0.0947], ["Cl", "2a", 0.4195, 0.7252, 0.6548]], "relaxed_in": "r²SCAN+rVV10", "starting_structure": "a measured one from the Crystallography Open Database"}, "ground_state": {"method": "r²SCAN+rVV10", "program": "dft", "energy_above_hull_meV_per_atom": 155, "magnetic_order": "none"}, "notes_on_the_results": {"notes": ["The remaining notes are on the crystal's structure and ground state.", "Another structure of this formula, a measured one (COD 2022065) in space group P2_1 too, made of separate Cl and C₆H₁₆O₃N₂ groups whose atoms are bonded differently, lies 34 meV per atom below the crystal."]}, "run_times": {"this_property": ["HSE06 single point (58 atoms, 6 k-points): 1.9 min on 16 vCPUs (AMD EPYC).", "HSE06 DFPT permittivity and Born charges with their ground state (58 atoms, 6 k-points): 12 min on 16 vCPUs (AMD EPYC).", "Together these used 3.6 vCPU-hours."]}}